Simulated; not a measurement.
{"formula": "HfZn2Ga5", "space_group": "C2/m", "property": "Bader charges", "method": {"name": "r²SCAN, with Bader's analysis of the density", "program": "our DFT code", "known_error": "In our tests on over 100 crystals, our DFT code's and VASP's mean charges of an element differed by 0.01 e in the median, and by about 0.3 e at most, in perchlorates, where our DFT code's match a calculation with all the electrons."}, "notes": ["Sites are numbered by element in the order of the structure's list, and are given only where an element's atoms differ by 0.05 e or more.", "A Bader charge is not an oxidation state: in a salt it's usually smaller, and in an alloy it also counts how the atoms share the space.", "Our own script averages the atoms' charges, and gives any maximum of the density on a bond between two like atoms of a non-metal or metalloid to those atoms.", "Electrons between the atoms, as in an electride, count as an atom's unless the density has a maximum there.", "The values leave out spin–orbit coupling."], "values": {"mean_charges_e": {"Hf": 1.3, "Zn": 0.06, "Ga": -0.28}, "charges_of_unlike_sites_e": {"Ga1": -0.51, "Ga2": -0.21, "Ga3": -0.24}, "mean_basin_volumes_Å3": {"Hf": 14.8, "Zn": 15.8, "Ga": 17.5}}, "structure": {"cell": {"a": 17.433, "b": 3.879, "c": 3.961, "beta": 93.05}, "sites": [["Hf", "2a", 0, 0, 0], ["Zn", "4i", 0.258, 0, 0.28], ["Ga", "2d", 0, 0.5, 0.5], ["Ga", "4i", 0.1267, 0, 0.5396], ["Ga", "4i", 0.3763, 0, 0.9588]], "relaxed_in": "r²SCAN", "starting_structure": "a calculated one from the Alexandria database"}, "ground_state": {"method": "r²SCAN", "program": "our DFT code", "energy_above_hull_meV_per_atom": 72, "magnetic_order": "none"}, "notes_on_the_results": {"notes": ["The remaining notes are on the crystal's structure and ground state.", "The crystal's relaxation began in space group P-1 with 8 atoms in the primitive cell, and ended within 0.03 Å of the higher symmetry of space group C2/m."]}, "run_times": {"this_property": ["Our DFT code, r²SCAN single point with Bader charges (8 atoms, 700 k-points): 26 s on 16 vCPUs (AMD EPYC)."]}}